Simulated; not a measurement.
{"material": "Cmcm YGe(001) on I4/mmm TiGa₃(001)", "family": "joints between two conductors", "design": {"substrate": "TiGa3", "film": "YGe", "fit": 1}, "method": "One abrupt interface between two stoichiometric slabs in vacuum, at 0 K, with the film strained to the substrate. Indices are on the axes of each space group's standard setting. Each crystal was relaxed beforehand in r²SCAN+rVV10 in VASP. The learned potential PET-MAD ranked its faces and endings, and with D3 chose the arrangement, and but for magnetic metals and some other magnets set the film's thinning and inner displacements and each slab's far face, which DFT holds as they are. r²SCAN+rVV10 in our DFT code (PAW, 480 eV, dipole correction) relaxed up to 6 Å on each side of the interface, and the same atoms of each slab alone, for up to three pairs of endings. The values are those of the pair with the highest work of separation less the cost of its two cuts, which is the potential's less what the bare slabs gain in DFT.", "check_against_measurements": {"summary": "The works were compared with published values for 30 pairs. The 6 pairs of solid elements, whose values rest on estimated surface energies, were 0.27 J/m² off (root mean square), but the 24 of a metal on a carbide, nitride or boride, mostly measured as liquid drops and then raised by 28% (the median by which the solid metals' calculated surface energies exceed their liquids' measured surface tensions), were 1.3 J/m² too high on average, and their differences hardly beat predicting none (1.15 against 1.26 J/m²). The work functions of 41 faces, nearly all of elements, were 0.31 eV off, and 0.11 eV too low on average. Works between other compounds, and the distance, are unchecked. About a fifth of the library was added after this comparison: most of its magnets, ordered alloys and semimetals, every crystal of over 24 atoms, and those with Pr, Nd or a noble gas.", "properties": {"work of separation": {"bar": "missed, with an error in a change of 1.18 J/m², against a bar of 0.45 and 1.44 for predicting no change", "least_change_taken_as_resolved": "1.45 J/m²"}, "contact potential": {"bar": "missed, with an error in a change of 0.41 eV, against a bar of 0.30 and 0.82 for predicting no change", "least_change_taken_as_resolved": "0.45 eV"}}}, "warnings": ["Nothing tests how far the two crystals would react in time, or whether this interface could be grown. Other faces, endings or oxygen contents can give very different values."], "substrate": {"formula": "TiGa3", "space_group": "I4/mmm", "lattice_lengths_A": [3.751, 3.751, 8.709], "face": "(001)", "cells_in_the_ending": 1, "outer_planes_before_relaxing": "TiGa, Ga₂ at 2.2 Å", "on_the_relaxed_bare_face": "each element's outermost atom lies at a depth of 0.0 Å for Ga and 0.3 Å for Ti", "bare_work_function_eV": 4.31}, "film": {"formula": "YGe", "space_group": "Cmcm", "lattice_lengths_A": [4.276, 10.685, 3.942], "face": "(001)", "cells_in_the_ending": 1, "outer_planes_before_relaxing": "YGe, YGe at 2.0 Å", "on_the_relaxed_bare_face": "each element's outermost atom lies at a depth of 0.0 Å for Ge and 0.1 Å for Y", "note": "The lattice lengths are the unstrained crystal's, and the bare levels the strained film's.", "bare_work_function_eV": 3.21}, "fit": "5 cells of YGe(001) on 8 of TiGa₃(001), with [010] along [1-10], in 112.5 Å² and 156 atoms; the film is strained by −0.7% and −0.8% in the plane and +0.7% along its normal", "values": {"work_of_separation_J_per_m2": 2.04, "shortest_distance_across_A": 2.63, "contact_potential_eV": -1.1}, "standard_errors": {}, "definitions": {"work_of_separation_J_per_m2": "The energy to part the interface into two relaxed slabs, with the film still strained.", "shortest_distance_across_A": "The shortest distance between an atom of the substrate and one of the film.", "contact_potential_eV": "The film's work function less the substrate's, on the bare faces that join."}, "search": ["the learned potential PET-MAD, with D3's dispersion, relaxed 32 placings of 2 pairs of endings, and has a work of separation of 2.36 J/m² for this one", "TiGa₃ ends, before relaxing and in one cell of its face, in TiGa, Ga₂ at 2.2 Å", "YGe ends, before relaxing and in one cell of its face, in YGe, YGe at 2.0 Å"], "other_endings": ["in the same DFT with TiGa₃ ending in Ga₂, TiGa at 2.2 Å, which ranks 0.10 J/m² behind: contact potential −1.36 eV and work of separation 1.91 J/m², with a bare work function of 4.57 eV for TiGa₃ and Ge–Ga nearest across (its joined cell's furthest atom, of Ge, moved 0.33 Å)"], "bonding": "shortest distance across 2.63 Å (Ge–Ti, the film's atom first); contacts within 1.17 times their covalent radii and 0.7 Å of both atoms' shortest: Ge–Ti 8.0 per nm² at 2.63–3.00 Å, Ge–Ga 6.2 per nm² at 2.64–2.75 Å, Y–Ga 8.0 per nm² at 2.90–3.24 Å, Y–Ti 6.2 per nm² at 2.96–3.42 Å", "structure": {"cell_A": [[-7.501, 7.501, 0.0], [-3.751, -11.252, 0.0], [0.0, 0.0, 38.4]], "symbols": "Ga Ga Ti Ga Ga Ga Ti Ga Ga Ga Ti Ga Ga Ga Ti Ga Ga Ga Ti Ga Ga Ga Ti Ga Ga Ga Ti Ga Ga Ga Ti Ga Ga Ga Ti Ga Ga Ga Ti Ga Ga Ga Ti Ga Ga Ga Ti Ga Ga Ga Ti Ga Ga Ga Ti Ga Ga Ga Ti Ga Ga Ga Ti Ga Ga Ga Ti Ga Ga Ga Ti Ga Ga Ga Ti Ga Ga Ga Ti Ga Ga Ga Ti Ga Ga Ga Ti Ga Ga Ga Ti Ga Ga Ga Ti Ga Y Ge Y Ge Y Ge Y Ge Y Ge Y Ge Y Ge Y Ge Y Ge Y Ge Y Ge Y Ge Y Ge Y Ge Y Ge Y Ge Y Ge Y Ge Y Ge Y Ge Y Ge Y Ge Y Ge Y Ge Y Ge Y Ge Y Ge Y Ge Y Ge Y Ge", "substrate_atoms": 96, "positions_from_the_learned_potential_A": [[-5.63, 0.0, 7.57], [-3.75, -1.87, 7.58], [-3.75, -0.01, 9.82], [-5.62, -1.88, 9.7], [-3.75, -1.87, 11.91], [-5.63, 0.0, 11.91], [-5.61, -1.88, 14.08], [-3.76, 0.01, 14.11], [-5.63, -0.0, 16.26], [-3.81, -1.86, 16.29], [-7.58, -3.77, 18.34], [-5.56, -1.94, 18.66], [-5.63, 3.75, 7.57], [-3.75, 1.88, 7.58], [-3.75, 3.75, 9.82], [-5.62, 1.87, 9.7], [-3.75, 1.88, 11.91], [-5.63, 3.75, 11.91], [-5.64, 1.89, 14.06], [-7.49, -7.51, 14.08], [-5.63, 3.69, 16.19], [-3.75, 1.88, 16.26], [-7.44, -0.04, 18.3], [-5.79, 2.05, 18.94], [-9.38, -3.75, 7.57], [-7.5, -5.62, 7.58], [-7.5, -3.76, 9.82], [-9.37, -5.63, 9.7], [-7.5, -5.62, 11.91], [-9.38, -3.75, 11.91], [-9.38, -5.62, 14.07], [-7.49, -3.75, 14.1], [-9.38, -3.69, 16.24], [-7.43, -5.63, 16.19], [-7.57, 3.82, 18.31], [-5.59, 5.55, 18.05], [-1.88, -3.75, 7.57], [-7.5, 1.88, 7.58], [-7.5, 3.75, 9.82], [-9.37, 1.87, 9.7], [-7.5, 1.88, 11.91], [-1.87, -3.75, 11.91], [-1.88, -5.63, 14.06], [-7.51, 3.76, 14.05], [-1.9, -3.7, 16.21], [-7.43, 1.88, 16.2], [-3.73, -7.42, 18.34], [-9.31, 1.86, 18.06], [-1.88, 0.0, 7.57], [-7.5, 5.63, 7.58], [-7.5, 7.5, 9.82], [-1.87, -1.88, 9.7], [-7.5, 5.63, 11.91], [-1.87, 0.0, 11.91], [-1.88, -1.86, 14.08], [-11.25, -3.75, 14.1], [-1.88, 0.06, 16.29], [-7.56, 5.66, 16.22], [-3.68, -3.84, 18.53], [-1.99, -1.77, 18.36], [-5.63, -7.5, 7.57], [-3.75, -9.37, 7.58], [-3.75, -7.51, 9.82], [-5.62, -9.38, 9.7], [-3.75, -9.38, 11.91], [-5.63, -7.5, 11.91], [-1.87, 1.86, 14.08], [-3.75, -7.51, 14.09], [-5.6, -7.53, 16.26], [-3.75, -9.38, 16.31], [-3.93, 0.18, 18.39], [-5.55, -9.45, 18.67], [-5.63, -3.75, 7.57], [-3.75, -5.62, 7.58], [-3.75, -3.76, 9.82], [-5.62, -5.63, 9.7], [-3.75, -5.62, 11.91], [-5.63, -3.75, 11.91], [-5.62, -5.63, 14.07], [-3.75, -3.75, 14.09], [-5.61, -3.75, 16.31], [-3.81, -5.62, 16.24], [-3.7, 3.68, 18.3], [-5.7, -5.63, 18.63], [-9.38, 0.0, 7.57], [-7.5, -1.87, 7.58], [-7.5, -0.01, 9.82], [-9.37, -1.88, 9.7], [-7.5, -1.87, 11.91], [-9.38, 0.0, 11.91], [-9.38, -1.88, 14.07], [-7.49, -0.01, 14.09], [-9.36, -0.07, 16.19], [-7.47, -1.89, 16.26], [-11.16, -3.85, 18.55], [-9.37, -1.8, 18.61], [-7.35, 6.63, 30.79], [-2.11, 1.39, 30.83], [-3.06, -0.66, 28.82], [-0.98, -2.74, 28.81], [-7.37, 6.65, 26.79], [-1.95, 1.23, 26.78], [-3.02, -0.7, 24.81], [-0.95, -2.77, 24.8], [-7.35, 6.67, 22.78], [-1.93, 1.24, 22.87], [-2.99, -0.74, 21.01], [-8.39, 4.69, 20.68], [-5.85, -6.87, 30.79], [-8.11, -4.61, 30.83], [-5.31, 4.59, 28.82], [-3.23, 2.51, 28.81], [-5.87, -6.85, 26.79], [-7.95, -4.77, 26.78], [-5.28, 4.56, 24.81], [-3.19, 2.48, 24.82], [-5.92, -6.91, 22.74], [-7.97, -4.8, 22.84], [-5.38, 4.64, 20.79], [-3.59, 2.28, 20.54], [-8.1, -1.62, 30.79], [-2.86, -6.86, 30.83], [-3.81, -8.91, 28.82], [-9.23, -3.49, 28.81], [-8.12, -1.6, 26.79], [-2.7, -7.02, 26.78], [-3.76, -8.94, 24.81], [-9.19, -3.5, 24.79], [-8.06, -1.55, 22.75], [-2.67, -7.0, 22.84], [-3.73, -8.97, 20.98], [-9.07, -3.53, 20.65], [-2.85, -3.87, 30.79], [-5.11, -1.61, 30.83], [-6.06, -3.66, 28.82], [-3.98, -5.74, 28.81], [-2.87, -3.85, 26.79], [-4.95, -1.77, 26.78], [-6.04, -3.71, 24.81], [-3.97, -5.79, 24.79], [-2.88, -3.87, 22.78], [-4.95, -1.8, 22.88], [-6.01, -3.73, 20.98], [-3.95, -5.91, 20.65], [-5.1, 1.38, 30.79], [-7.36, 3.64, 30.83], [-8.31, 1.59, 28.82], [-6.23, -0.49, 28.81], [-5.12, 1.4, 26.79], [-7.2, 3.48, 26.78], [-8.28, 1.56, 24.81], [-6.2, -0.53, 24.82], [-5.13, 1.4, 22.87], [-7.22, 3.5, 22.83], [-8.37, 1.67, 20.8], [-6.02, -0.14, 20.53]], "relaxed_positions_A": [[-5.63, 0.0, 7.57], [-3.75, -1.87, 7.58], [-3.75, -0.01, 9.82], [-5.62, -1.88, 9.7], [-3.75, -1.87, 11.91], [-5.63, 0.0, 11.91], [-5.61, -1.88, 14.1], [-3.75, 0.0, 14.12], [-5.62, 0.0, 16.29], [-3.8, -1.87, 16.31], [-7.57, -3.75, 18.39], [-5.53, -1.95, 18.72], [-5.63, 3.75, 7.57], [-3.75, 1.88, 7.58], [-3.75, 3.75, 9.82], [-5.62, 1.87, 9.7], [-3.75, 1.88, 11.91], [-5.63, 3.75, 11.91], [-5.63, 1.88, 14.08], [-7.49, -7.51, 14.1], [-5.62, 3.68, 16.22], [-3.75, 1.87, 16.29], [-7.43, -0.06, 18.35], [-5.81, 2.06, 18.94], [-9.38, -3.75, 7.57], [-7.5, -5.62, 7.58], [-7.5, -3.76, 9.82], [-9.37, -5.63, 9.7], [-7.5, -5.62, 11.91], [-9.38, -3.75, 11.91], [-9.37, -5.62, 14.07], [-7.48, -3.75, 14.12], [-9.37, -3.69, 16.28], [-7.44, -5.65, 16.22], [-7.58, 3.83, 18.34], [-5.59, 5.56, 18.09], [-1.88, -3.75, 7.57], [-7.5, 1.88, 7.58], [-7.5, 3.75, 9.82], [-9.37, 1.87, 9.7], [-7.5, 1.88, 11.91], [-1.87, -3.75, 11.91], [-1.88, -5.63, 14.08], [-7.51, 3.75, 14.08], [-1.9, -3.71, 16.24], [-7.43, 1.88, 16.23], [-3.76, -7.42, 18.39], [-9.31, 1.84, 18.11], [-1.88, 0.0, 7.57], [-7.5, 5.63, 7.58], [-7.5, 7.5, 9.82], [-1.87, -1.88, 9.7], [-7.5, 5.63, 11.91], [-1.87, 0.0, 11.91], [-1.88, -1.87, 14.09], [-11.25, -3.75, 14.13], [-1.88, 0.05, 16.31], [-7.55, 5.65, 16.24], [-3.67, -3.83, 18.59], [-2.01, -1.74, 18.39], [-5.63, -7.5, 7.57], [-3.75, -9.37, 7.58], [-3.75, -7.51, 9.82], [-5.62, -9.38, 9.7], [-3.75, -9.38, 11.91], [-5.63, -7.5, 11.91], [-1.87, 1.86, 14.11], [-3.75, -7.52, 14.12], [-5.61, -7.55, 16.28], [-3.74, -9.4, 16.35], [-3.93, 0.18, 18.42], [-5.54, -9.47, 18.74], [-5.63, -3.75, 7.57], [-3.75, -5.62, 7.58], [-3.75, -3.76, 9.82], [-5.62, -5.63, 9.7], [-3.75, -5.62, 11.91], [-5.63, -3.75, 11.91], [-5.61, -5.63, 14.1], [-3.75, -3.75, 14.13], [-5.6, -3.76, 16.34], [-3.81, -5.63, 16.29], [-3.68, 3.68, 18.33], [-5.72, -5.62, 18.69], [-9.38, 0.0, 7.57], [-7.5, -1.87, 7.58], [-7.5, -0.01, 9.82], [-9.37, -1.88, 9.7], [-7.5, -1.87, 11.91], [-9.38, 0.0, 11.91], [-9.37, -1.89, 14.1], [-7.49, -0.01, 14.1], [-9.36, -0.06, 16.22], [-7.45, -1.9, 16.29], [-11.16, -3.84, 18.61], [-9.39, -1.78, 18.67], [-7.33, 6.61, 30.86], [-2.09, 1.37, 30.9], [-3.04, -0.68, 28.89], [-0.96, -2.77, 28.89], [-7.35, 6.63, 26.87], [-1.93, 1.21, 26.85], [-3.03, -0.68, 24.88], [-0.97, -2.74, 24.84], [-7.36, 6.67, 22.8], [-1.95, 1.26, 22.93], [-2.99, -0.74, 21.08], [-8.41, 4.71, 20.68], [-5.83, -6.89, 30.86], [-8.09, -4.63, 30.9], [-5.29, 4.57, 28.89], [-3.21, 2.49, 28.89], [-5.85, -6.87, 26.87], [-7.93, -4.79, 26.85], [-5.3, 4.57, 24.89], [-3.22, 2.51, 24.88], [-5.9, -6.91, 22.79], [-7.97, -4.81, 22.92], [-5.38, 4.65, 20.84], [-3.63, 2.27, 20.57], [-8.08, -1.64, 30.86], [-2.84, -6.88, 30.9], [-3.79, -8.93, 28.89], [-9.21, -3.52, 28.89], [-8.1, -1.62, 26.87], [-2.68, -7.04, 26.85], [-3.77, -8.92, 24.89], [-9.22, -3.48, 24.86], [-8.06, -1.57, 22.8], [-2.66, -7.0, 22.92], [-3.69, -8.97, 21.07], [-9.07, -3.55, 20.69], [-2.83, -3.89, 30.86], [-5.09, -1.63, 30.9], [-6.04, -3.68, 28.89], [-3.96, -5.77, 28.89], [-2.85, -3.87, 26.87], [-4.93, -1.79, 26.85], [-6.05, -3.69, 24.89], [-3.98, -5.75, 24.85], [-2.89, -3.86, 22.8], [-4.98, -1.78, 22.93], [-6.01, -3.77, 21.06], [-3.93, -5.9, 20.68], [-5.08, 1.36, 30.86], [-7.34, 3.62, 30.9], [-8.29, 1.57, 28.89], [-6.21, -0.51, 28.89], [-5.1, 1.38, 26.87], [-7.18, 3.46, 26.85], [-8.29, 1.59, 24.89], [-6.22, -0.5, 24.89], [-5.13, 1.4, 22.91], [-7.23, 3.51, 22.89], [-8.37, 1.68, 20.84], [-6.0, -0.1, 20.57]], "largest_force_eV_per_A": 0.021}, "run_times": ["structure search with the learned potential PET-MAD and D3 (156 atoms): 216 s on 16 vCPUs (AMD EPYC).", "r²SCAN+rVV10 relaxation of a slab in our DFT code, 5 runs (60 to 156 atoms): 54 to 445 s each on 16 vCPUs (AMD EPYC).", "r²SCAN+rVV10 single point of a slab in our DFT code, 2 runs (156 atoms): 249 to 264 s each on 60 vCPUs (Intel Xeon).", "r²SCAN+rVV10 single point of a slab in our DFT code, 3 runs (60 to 96 atoms): 27 to 140 s each on 16 vCPUs (AMD EPYC)."]}